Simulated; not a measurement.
{"material": "amorphous Ge₃₉Se₅₄Te₇", "family": "selector and phase-change alloys", "design": {"base": "Se", "second": "Te", "second_percent": 7, "third": "Ge", "third_percent": 39, "fourth": null, "fourth_percent": 0}, "nominal_atomic_percent": {"Ge": 39.0, "Se": 54.0, "Te": 7.0}, "method": "One cell of this glass, which learned potentials quenched from the melt and DFT then relaxed. One cell's values scatter about the glass's. The melts were cooled under a load, which was chosen to bring six trial glasses near their measured densities. So fast a quench leaves more disorder than a real glass has, and the composition may really crystallise or unmix. VASP then calculated the cells in r²SCAN+rVV10 at one k-point, without spin. A learned potential proposes how the ions follow a strain or a field, and directions in which it slides are pinned. That can leave one cell's modulus a fifth too high. The moduli are Voigt's averages, an upper bound. Neighbours are counted within 0.4 Å of the sum of their covalent radii but not across four-membered rings, and their means are over the atoms. The mean bond length averages each kind of bond's median. The formation energy is from the elements' crystals and molecules, with no correction. The electrons' responses are plain r²SCAN's. The spectrum is of independent electrons on a finer mesh, with the empty bands raised by HSE06's shift. Tauc's line is fitted where α is 100,000 to 400,000 per cm. The index is at 1550 nm, from that spectrum alone. The index leaves out the defects' absorption, below the Tauc gap or under 0.25 eV in r²SCAN. A nearly gapless cell's index can be a fifth from the others'.", "check_against_measurements": {"summary": "Against measurements on chalcogenide films and glasses, this method's mean error, and its root-mean-square error in a change, were: density 3% low and 4% (32 cases, and 1 with no value); Young's modulus 14% low and 20% (32 cases); index 7% high and 11% (18 cases); dielectric constant κ 4% high and 24% (8 cases, and 2 with no value); Tauc gap 22% low and 29% (27 cases). Over amorphous materials of all sorts, they were 1% high and 2% for 50 bond lengths, and 1% high and 13% for 53 coordination numbers. Between like materials the Tauc gap did no better than predicting no change. There were too few cases to judge dielectric constant κ. No formation energy or thermal conductivity was compared.", "properties": {"density": {"bar": "met", "least_change_taken_as_resolved": "10%"}, "Young's modulus": {"bar": "missed, with an error in a change of 20%, against a bar of 13% and 44% for predicting no change", "least_change_taken_as_resolved": "22%"}, "refractive index": {"bar": "missed, with an error in a change of 11%, against a bar of 3.5% and 22% for predicting no change", "least_change_taken_as_resolved": "13%"}, "mean bond length": {"bar": "missed, with an error in a change of 2.7% among films, against a bar of 2% and 22% for predicting no change", "least_change_taken_as_resolved": "4%"}, "mean coordination number": {"bar": "missed, with an error in a change of 13% (15% among films), against a bar of 10% and 69% for predicting no change", "least_change_taken_as_resolved": "17%"}}, "failed": {"Tauc gap, between like materials": "an error in a change of 29%, against a bar of 9% and 24% for predicting no change"}}, "atoms_in_the_cell": {"Ge": 39, "Se": 54, "Te": 7}, "density_g_per_cm3": 4.488, "youngs_modulus_gpa": 18.665, "mean_coordination": 2.76, "mean_bond_length_angstrom": 2.432, "formation_energy_ev_per_atom": -0.162, "static_dielectric_constant": 11.996, "refractive_index": 2.829, "tauc_gap_ev": 1.315, "bulk_modulus_gpa": 15.275, "shear_modulus_gpa": 7.199, "electronic_dielectric_constant": 7.483, "hse06_gap_between_levels_at_gamma_ev": 1.187, "failures": [], "structure_from_the_learned_potential": {"cubic_cell_side_angstrom": 14.26, "positions_angstrom": {"Ge": [[10.114, 5.633, 4.712], [6.831, 6.933, 9.825], [12.372, 4.517, 11.618], [2.88, 10.274, 6.933], [1.756, 10.391, 10.66], [6.153, 11.901, 7.809], [7.85, 6.811, 1.013], [3.446, 13.425, 13.825], [8.131, 13.66, 2.035], [4.967, 13.269, 11.312], [11.636, 13.179, 10.402], [8.074, 4.177, 11.451], [1.756, 12.636, 1.559], [5.057, 0.418, 2.872], [8.163, 14.096, 11.085], [5.315, 5.033, 2.554], [5.486, 8.669, 2.477], [0.349, 12.859, 8.424], [7.23, 10.539, 9.57], [9.71, 12.056, 6.395], [10.233, 12.999, 13.81], [0.185, 7.883, 5.74], [11.958, 12.574, 2.613], [1.542, 9.876, 14.145], [4.75, 2.443, 5.365], [1.116, 2.015, 3.253], [11.295, 8.534, 4.218], [0.064, 7.489, 11.995], [13.813, 1.898, 9.68], [6.656, 5.088, 6.487], [2.995, 2.457, 0.12], [9.057, 8.339, 7.049], [10.684, 4.547, 0.741], [4.928, 6.846, 13.682], [6.529, 3.724, 8.477], [13.783, 4.924, 5.353], [1.716, 4.204, 11.515], [11.783, 2.472, 2.949], [0.065, 10.237, 3.562]], "Se": [[8.938, 0.611, 13.145], [8.752, 6.571, 11.047], [9.471, 3.126, 2.118], [11.707, 3.763, 5.345], [8.874, 11.631, 0.852], [14.198, 6.18, 7.344], [11.995, 14.062, 0.741], [1.711, 6.411, 10.651], [6.78, 7.388, 7.339], [3.159, 0.799, 4.366], [7.557, 13.324, 6.599], [14.128, 12.791, 3.598], [1.506, 12.751, 10.511], [12.092, 6.837, 11.555], [10.17, 6.89, 0.686], [6.718, 8.726, 0.184], [4.279, 12.663, 9.031], [5.702, 8.917, 10.421], [13.002, 0.538, 11.481], [4.964, 1.043, 0.495], [3.817, 6.927, 1.716], [7.18, 11.89, 11.603], [1.827, 2.586, 9.804], [3.758, 4.007, 12.759], [2.397, 3.713, 1.983], [12.538, 11.751, 8.699], [8.698, 3.277, 9.184], [2.397, 8.631, 5.277], [2.302, 9.014, 8.805], [5.116, 10.502, 6.189], [14.194, 3.87, 13.008], [10.515, 3.562, 12.746], [3.248, 9.941, 12.45], [6.667, 5.042, 0.028], [12.835, 4.338, 1.605], [8.352, 3.978, 5.374], [6.199, 1.098, 10.839], [11.025, 11.602, 12.07], [0.258, 11.841, 14.023], [13.852, 9.633, 11.162], [9.72, 14.043, 9.302], [1.218, 3.312, 5.356], [10.602, 6.636, 6.993], [14.005, 0.757, 7.625], [7.149, 6.802, 3.291], [6.512, 2.063, 3.762], [1.637, 12.26, 6.523], [1.636, 0.82, 13.415], [5.33, 5.121, 10.055], [12.889, 9.712, 5.838], [13.968, 6.686, 3.735], [0.607, 7.679, 0.036], [12.355, 3.735, 9.373], [2.584, 10.3, 1.947]], "Te": [[9.648, 9.714, 9.198], [4.247, 5.047, 5.388], [5.946, 12.313, 2.92], [8.858, 9.845, 4.92], [11.96, 10.05, 1.973], [5.106, 1.653, 7.81], [10.097, 13.633, 4.138]]}}, "structure_relaxed_by_dft": {"cubic_cell_side_angstrom": 14.352, "positions_angstrom": {"Ge": [[10.145, 5.708, 4.655], [6.926, 7.027, 9.878], [12.502, 4.516, 11.769], [2.911, 10.372, 6.975], [1.757, 10.428, 10.69], [6.184, 12.03, 7.936], [7.788, 6.986, 1.028], [3.579, 13.424, 13.898], [8.227, 13.808, 2.028], [5.1, 13.342, 11.46], [11.769, 13.239, 10.499], [8.092, 4.267, 11.558], [1.75, 12.693, 1.46], [4.957, 0.402, 2.956], [8.303, 14.143, 11.202], [5.417, 5.045, 2.729], [5.352, 8.616, 2.731], [0.378, 12.963, 8.522], [7.302, 10.632, 9.657], [9.742, 12.172, 6.535], [10.397, 13.074, 13.936], [0.286, 7.893, 5.688], [12.014, 12.661, 2.729], [1.615, 9.916, 14.216], [4.181, 2.659, 5.288], [1.015, 1.791, 3.084], [11.337, 8.569, 4.363], [0.122, 7.506, 12.087], [13.939, 1.904, 9.816], [6.796, 5.126, 6.566], [3.141, 2.371, 0.067], [9.199, 8.44, 7.13], [10.598, 4.765, 0.669], [4.803, 6.932, 13.906], [6.496, 3.736, 8.532], [13.953, 4.873, 5.212], [1.763, 4.196, 11.655], [11.588, 2.599, 2.875], [14.316, 10.171, 3.41]], "Se": [[9.151, 0.603, 13.222], [8.885, 6.606, 11.006], [9.296, 3.439, 2.073], [11.783, 3.86, 5.286], [8.95, 11.744, 0.842], [0.09, 6.108, 7.223], [12.115, 14.147, 0.842], [1.694, 6.371, 10.708], [6.958, 7.478, 7.421], [2.836, 0.136, 3.937], [7.574, 13.46, 6.725], [14.228, 12.708, 3.626], [1.484, 12.794, 10.625], [12.216, 6.831, 11.883], [10.096, 7.115, 0.546], [6.534, 8.915, 0.413], [4.318, 12.695, 9.229], [5.806, 8.993, 10.548], [13.126, 0.51, 11.595], [5.074, 0.961, 0.5], [3.757, 6.86, 1.878], [7.302, 11.953, 11.733], [1.862, 2.581, 9.925], [3.839, 4.037, 12.854], [2.443, 3.511, 1.973], [12.66, 11.83, 8.763], [8.633, 3.209, 9.329], [2.447, 8.8, 5.234], [2.352, 9.068, 8.826], [5.15, 10.688, 6.253], [14.327, 3.842, 13.159], [10.512, 3.674, 12.8], [3.269, 9.995, 12.462], [6.667, 5.219, 14.326], [12.737, 4.414, 1.538], [8.518, 4.017, 5.501], [6.362, 1.027, 10.882], [11.18, 11.672, 12.191], [0.198, 11.762, 14.063], [13.947, 9.577, 11.108], [9.846, 14.095, 9.4], [1.19, 3.152, 5.22], [10.818, 6.806, 6.914], [14.125, 0.784, 7.741], [7.244, 6.85, 3.345], [6.273, 2.065, 3.924], [1.71, 12.402, 6.647], [1.809, 0.755, 13.375], [5.384, 5.253, 10.084], [13.128, 9.784, 5.793], [14.13, 6.729, 3.664], [0.725, 7.7, 0.017], [12.496, 3.769, 9.514], [2.749, 10.392, 1.863]], "Te": [[9.749, 9.827, 9.28], [4.499, 5.408, 5.415], [6.054, 12.446, 2.806], [8.973, 9.954, 4.994], [11.834, 10.155, 2.059], [4.911, 1.896, 7.792], [10.164, 13.757, 4.249]]}}, "run_times": ["melt and quench on a learned NEP in LAMMPS, and an anneal on PET-MAD-S 1.6, 6 runs (100 atoms): 1,103 to 1,274 s each on 4 vCPUs (AMD EPYC).", "r²SCAN+rVV10 relaxation in VASP, 6 runs (100 atoms): 389 to 952 s each on 16 vCPUs (AMD EPYC).", "r²SCAN response to a field in VASP, 4 runs (100 atoms): 1,016 to 2,211 s each on 16 vCPUs (AMD EPYC, Intel Xeon).", "r²SCAN+rVV10 force constants in VASP, 4 runs (100 atoms): 335 to 725 s each on 16 vCPUs (AMD EPYC, Intel Xeon).", "r²SCAN+rVV10 elastic constants in VASP, 6 runs (100 atoms): 600 to 1,143 s each on 16 vCPUs (AMD EPYC, Intel Xeon).", "HSE06 levels in VASP, 4 runs (100 atoms): 143 to 205 s each on 16 vCPUs (AMD EPYC, Intel Xeon).", "r²SCAN optical spectrum in VASP, 4 runs (100 atoms): 346 to 414 s each on 16 vCPUs (AMD EPYC, Intel Xeon)."]}